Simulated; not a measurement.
{"formula": "NbVAl2", "space_group": "I4/mmm", "property": "electric field gradients and quadrupole couplings", "method": {"name": "r²SCAN", "program": "dft", "known_error": "In our tests on 74 crystals, none a known magnet or with a U, 83 quadrupole couplings lay typically 10% from the measured ones, but small ones can be far off, and in four salts with nearly degenerate d orbitals Fe's Mössbauer splittings were mostly 1.6 to 3 times too large."}, "notes": ["The gradients are for atoms at rest. Vzz is the tensor's principal value of largest size. A coupling is the size of eQVzz/h, for the isotope's tabulated quadrupole moment Q (Stone, IAEA, INDC(NDS)-0833, 2021).", "The gradients are those of the magnetic state, whose order, uneven filling of the orbitals or slight distortion can give a site a gradient or an asymmetry that the structure's symmetry forbids. Where it makes a site's atoms differ, the largest is given. An NQR line leaves out the hyperfine field of that order, which would split it."], "caution": "Some of these results are doubtful; see the notes after them.", "values": {"sites": {"Nb": {"Vzz_1e21_V_per_m2": 3.99, "asymmetry": 0.13, "isotope": "93Nb", "quadrupole_coupling_size_MHz": 30.8, "highest_NQR_line_MHz": 5.14}, "V": {"Vzz_1e21_V_per_m2": 3.97, "asymmetry": 0.01, "isotope": "51V", "quadrupole_coupling_size_MHz": 4.99, "highest_NQR_line_MHz": 1.07}, "Al": {"Vzz_1e21_V_per_m2": -2.47, "asymmetry": 0.01, "Vzz_axis": "along c", "isotope": "27Al", "quadrupole_coupling_size_MHz": 8.76, "highest_NQR_line_MHz": 2.63}}}, "structure": {"cell": {"a": 3.87, "c": 8.285}, "sites": [["Nb", "2a", 0, 0, 0], ["V", "2b", 0, 0, 0.5], ["Al", "4d", 0, 0.5, 0.25]], "relaxed_in": "r²SCAN", "starting_structure": "a calculated one from the Alexandria database"}, "ground_state": {"method": "r²SCAN", "program": "dft", "energy_above_hull_meV_per_atom": 99, "magnetic_order": "antiferromagnetic"}, "notes_on_the_results": {"notes": ["By Löwdin's projections, Al's p orbital along the axis of Vzz holds 0.93 electrons, and the two across it 0.72 each on average. These counts move charge from anions to cations, so they compare only between sites with like neighbours, and to about 0.03 electron. In our tests such counts followed large changes of a gradient, but not always those of about 10%.", "At Nb and V, a coarser mesh of k-points may change the gradient by up to a quarter, or by 0.04 × 10²¹ V/m² where it is small.", "The remaining notes are on the crystal's structure and ground state.", "Only some starts reach its moments, and DFT often gives such a metal moments that the real one lacks, so this one's may not be real."]}, "run_times": {"this_property": ["r²SCAN single point with electric field gradients, 2 runs (8 atoms, spin-polarised): 15 s (1,512 k-points) and 48 s (3,200 k-points) on 16 vCPUs.", "r²SCAN single point (8 atoms, 1,728 k-points, spin-polarised): 20 s on 16 vCPUs (AMD EPYC).", "Together these used 22 vCPU-minutes."]}}